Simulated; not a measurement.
{"formula": "W2Mn3Fe", "space_group": "R-3m", "property": "orbital make-up of the electronic states", "method": {"name": "r²SCAN, with Löwdin's projections of the states", "program": "our DFT code", "known_error": "In our tests on 61 crystals, our DFT code and VASP agreed within 0.05 eV on a centre and 1 point on a share nine times in ten, but another choice of orbitals often changes a share by 10 to 60% of itself, and typically moves a centre by 0.1 eV, or by 0.3 for an early metal's d and 0.7 for a metal's p."}, "notes": ["Our DFT code projects the states on free atoms' orbitals, made orthogonal by Löwdin's method, and our own script averages over energy, so counts and shares are approximate.", "A shell's centre is the mean energy of the middle 80% of its filled states, over all its element's atoms, and its marks are the means around their 10% and 90% points. Its count includes its share of the bonds, so a formally empty shell has one too.", "Energies are from the Fermi level, and states are counted down to −12 eV, or −17 for W 5d. A shell may have gaps between its marks, so its centre is a mean and needn't be a level. Weight in a distant band can pull a mark far out, and the centre too.", "Densities of states are of both spins, and are converged to about 5%, except beside narrow peaks and in dips. Those at the Fermi level are averaged over about 0.1 eV, so beside a steep edge they take in its tail.", "The rest of the states lies in shells that aren't named, such as most elements' outer s, or in no orbital, as between the atoms. Most metals' empty p shells aren't projected on, so their neighbours' counts and shares take in part of that weight.", "These states are calculated without spin–orbit coupling, which would split W 5d.", "The remaining notes are on the crystal's structure and ground state.", "r²SCAN puts the magnetic metals Cr, Fe and Co too low in energy beside many of their compounds, so one that has been made can seem unstable, most of all where that element is among its competing phases.", "r²SCAN can give a metal moments that are too large, or that the real one lacks, and can choose the wrong order."], "caution": "The crystal's structure or ground state is in some doubt; see the notes after the results.", "values": {"filled_shells": {"W 5d": {"electrons_per_atom": 5.1, "centre_eV": -2.68, "lower_mark_eV": -5.0, "upper_mark_eV": -0.6}, "Mn 3d": {"electrons_per_atom": 5.8, "centre_eV": -2.48, "lower_mark_eV": -4.6, "upper_mark_eV": -0.6}, "Fe 3d": {"electrons_per_atom": 6.8, "centre_eV": -2.63, "lower_mark_eV": -4.7, "upper_mark_eV": -0.8}}, "states_at_the_fermi_level_per_eV_per_atom": 0.73, "mean_states_per_eV_per_atom_in_ranges_from_the_fermi_level": {"−1.5 to 0 eV": 1.08, "−0.3 to 0 eV": 0.94, "0 to 0.3 eV": 0.78, "0 to 1.5 eV": 0.97}, "shares_at_the_fermi_level_percent": {"Mn 3d": 46, "W 5d": 30, "Fe 3d": 14, "the rest": 10}, "states_at_the_fermi_level_per_eV_per_atom_of_its_element": {"W 5d": 0.67, "Mn 3d": 0.68, "Fe 3d": 0.6}}, "structure": {"cell": {"a": 4.79, "c": 11.621}, "sites": [["W", "6c", 0, 0, 0.3751], ["Mn", "9d", 0.5, 0, 0.5], ["Fe", "3a", 0, 0, 0]], "relaxed_in": "r²SCAN", "starting_structure": "a calculated one from the Alexandria database"}, "ground_state": {"method": "r²SCAN", "program": "our DFT code", "energy_above_hull_meV_per_atom": 142, "magnetic_order": "antiferromagnetic"}, "notes_on_the_results": {"notes": ["Within 1.5 eV of the Fermi level the density of states, per eV and atom and averaged over about 0.1 eV, is highest (1.44) at −1.30 eV. Within 1.5 eV of the Fermi level it is lowest (0.69) at +0.30 eV.", "The remaining notes are on the crystal's structure and ground state.", "Another structure of this formula, one from OQMD in space group P6_3/mmc, lies 25 meV per atom below the crystal.", "In its magnetic order, a distortion strains the crystal by up to 0.6% and shifts atoms by up to 0.06 Å, which is averaged out in the structure that is given."]}, "run_times": {"this_property": ["Our DFT code, r²SCAN single point with density of states (12 atoms, 405 k-points, 2,304-point k-mesh for the density of states, spin-polarised): 2.3 min on 16 vCPUs (AMD EPYC)."]}}